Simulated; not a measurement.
{"formula": "Y6Bi2SbSe3", "space_group": "C2/m", "property": "plasma frequency and Fermi velocity", "method": {"name": "r²SCAN+rVV10", "program": "The DFT code and BoltzTraP2 26.3.1", "known_error": "In our tests on 28 metals, its plasma frequencies missed the measured ones by 13% in the median and were mostly too high, most of all in the magnets Fe and FeSn, at 1.7 and 2.6 times the measured."}, "notes": ["BoltzTraP2 interpolated the bands from 12178 irreducible k-points. The sums over the Fermi surface are at 300 K, without spin–orbit coupling. The plasma frequency is Drude's, unscreened. All electrons are taken to have one mean free path λ, which isn't calculated. Correlations that make electrons heavier are left out."], "structure": {"cell": {"a": 18.486, "b": 4.247, "c": 8.482, "beta": 103.09}, "sites": [["Y", "4i", 0.1621, 0, 0.5943], ["Y", "4i", 0.1684, 0, 0.0721], ["Y", "4i", 0.4958, 0, 0.2541], ["Bi", "4i", 0.3331, 0, 0.6658], ["Sb", "2a", 0, 0, 0], ["Se", "2c", 0, 0, 0.5], ["Se", "4i", 0.3326, 0, 0.1658]], "relaxed_in": "r²SCAN+rVV10", "starting_structure": "a calculated one from the Alexandria database"}, "values": {"plasma_frequency_eV": 3.71, "rms_fermi_velocity_1e5_m_per_s": 5.94, "resistivity_times_mean_free_path_1e-16_ohm_m2": 22.3, "lowest_plasma_frequency_eV": 3.46, "highest_plasma_frequency_eV": 3.97, "resistivity_times_mean_free_path_along_best_axis_1e-16_ohm_m2": 20.2, "resistivity_times_mean_free_path_along_worst_axis_1e-16_ohm_m2": 24.3}, "ground_state": {"method": "r²SCAN+rVV10", "program": "dft", "energy_above_hull_meV_per_atom": 19, "magnetic_order": "none"}, "notes_on_the_results": {"notes": ["The plasma frequency is 3.97 eV normal to the bc plane, 3.69 along b and 3.46 along c, with a root mean square of 3.71. On their own k-mesh, these sums have 0.40 states per eV and atom at the Fermi level.", "The resistivity times λ is 20.2 × 10⁻¹⁶ Ω m² at 3° from the normal to the bc plane, 22.7 along b and 24.3 at 3° from c, with a harmonic mean of 22.3."]}, "run_times": {"this_property": ["r²SCAN+rVV10 single point with band energies, 19 runs (12 atoms, 162 k-points): from 12 s (bands at 80 k-points) to 97 s (bands at 1,740 k-points) on 16 vCPUs (AMD EPYC), summing to 18 min.", "BoltzTraP2, band interpolation and Boltzmann transport, 4 runs (12 atoms, 5 bands): from 3 s (80 irreducible k-points) to 10 s (1,453 irreducible k-points) on 4 vCPUs (AMD EPYC), summing to 22 s.", "BoltzTraP2, band interpolation and Boltzmann transport, 2 runs (12 atoms, 5 bands): 42 s (4,483 irreducible k-points) and 7.5 min (12,178 irreducible k-points) on 32 vCPUs.", "Together these used 9.2 vCPU-hours."]}}